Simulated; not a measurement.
{"formula": "ZnMnInS4", "space_group": "Imma", "property": "phonon spectrum", "method": {"name": "harmonic phonons by finite displacements in r²SCAN", "program": "The DFT code for the forces and phonopy 4.13 for the interpolation, with our own scripts for the force constants and sums", "known_error": "In our tests on crystals that r²SCAN makes magnetic metals, the highest optical frequency at Γ, without any longitudinal shift, was typically 4% from the measured one and at worst 19% (12 crystals), but it gave a stable ferromagnet (hcp Co) a large imaginary mode in two programs."}, "notes": ["The force constants are from frozen waves at 5 distinct wavevectors, on a superlattice that is at least 14 Å across.", "The electrons are smeared by 0.15 eV, which weakens any anomaly that comes from the Fermi surface.", "The sums over the modes are given whether or not the crystal survives to each temperature, and leave out anharmonicity, thermal expansion, the electrons' part and the spins' part.", "The k-points can move a metal's low modes far: in our tests a denser mesh raised one by half in one metal, and made a large imaginary one real in another.", "An instability that the Fermi surface causes between the calculated wavevectors could be missed, as could a weak one to a uniform strain.", "The Debye temperature is that of a Debye spectrum with the same mean frequency, and can lie far from the usual one, which rests on the sound waves.", "Wavevectors q are in the reciprocal axes of the conventional cell.", "The remaining notes are on the crystal's structure and ground state.", "Without a U, r²SCAN can turn an insulating sulfide or selenide with moments into a metal, as r²SCAN did GaV₄S₈ in our tests, though most such metals had no gap in HSE06 either.", "r²SCAN can give a metal moments that are too large, or that the real one lacks, and can choose the wrong order."], "caution": "Some of these results are doubtful; see the notes after them.", "structure": {"cell": {"a": 7.364, "b": 7.462, "c": 10.196}, "sites": [["Zn", "4e", 0, 0.25, 0.626], ["Mn", "4c", 0.25, 0.25, 0.25], ["In", "4a", 0, 0, 0], ["S", "8h", 0, 0.0193, 0.2535], ["S", "8i", 0.2449, 0.25, 0.0135]], "relaxed_in": "r²SCAN", "starting_structure": "a calculated one from the Alexandria database"}, "values": {"has_imaginary_modes": false, "highest_frequency_cm-1": 361, "optical_frequencies_at_gamma_cm-1": [60, 64, 84, 91, 93, 100, 108, 108, 111, 121, 122, 122, 167, 168, 196, 198, 200, 201, 202, 216, 224, 227, 229, 234, 236, 242, 249, 265, 268, 286, 287, 298, 300, 302, 308, 309, 328, 358, 361], "frequencies_at_zone_boundary_cm-1": {"q = (1/2, 0, 1/2)": [42, 51, 60, 71, 76, 81, 89, 93, 100, 107, 126, 144, 156, 157, 161, 171, 172, 174, 177, 182, 184, 199, 200, 208, 215, 222, 225, 234, 247, 259, 260, 273, 284, 287, 296, 298, 300, 309, 320, 339, 349, 352], "q = (0, 1/2, 1/2)": [48, 52, 56, 61, 87, 91, 96, 106, 109, 110, 119, 125, 135, 144, 150, 154, 182, 186, 187, 191, 202, 212, 225, 226, 229, 230, 231, 246, 250, 251, 253, 264, 269, 290, 292, 293, 304, 307, 324, 327, 352, 359], "q = (0, 0, 1)": [53, 67, 73, 85, 88, 93, 96, 111, 111, 111, 113, 119, 122, 139, 154, 158, 165, 166, 178, 181, 195, 195, 198, 224, 227, 229, 234, 236, 248, 252, 257, 275, 277, 294, 296, 297, 298, 315, 317, 329, 342, 351], "q = (1/2, 1/2, 0)": [67, 67, 70, 70, 94, 94, 104, 104, 110, 110, 118, 118, 143, 143, 148, 148, 158, 158, 178, 178, 189, 189, 211, 211, 229, 229, 250, 250, 252, 252, 267, 267, 286, 286, 294, 294, 302, 302, 333, 333, 344, 344]}, "dispersion_cm-1": {"(ζ, 0, 0)": {"ζ = 0": [0, 0, 0, 60, 64, 84, 91, 93, 100, 108, 108, 111, 121, 122, 122, 167, 168, 196, 198, 200, 201, 202, 216, 224, 227, 229, 234, 236, 242, 249, 265, 268, 286, 287, 298, 300, 302, 308, 309, 328, 358, 361], "ζ = 1/2*": [33, 60, 65, 73, 80, 86, 87, 97, 98, 107, 109, 129, 148, 155, 161, 172, 175, 177, 178, 183, 189, 195, 198, 200, 202, 209, 228, 234, 252, 253, 261, 280, 284, 288, 297, 299, 306, 308, 317, 340, 347, 350], "ζ = 1": [53, 67, 73, 85, 88, 93, 96, 111, 111, 111, 113, 119, 122, 139, 154, 158, 165, 166, 178, 181, 195, 195, 198, 224, 227, 229, 234, 236, 248, 252, 257, 275, 277, 294, 296, 297, 298, 315, 317, 329, 342, 351]}, "(0, ζ, 0)": {"ζ = 0": [0, 0, 0, 60, 64, 84, 91, 93, 100, 108, 108, 111, 121, 122, 122, 167, 168, 196, 198, 200, 201, 202, 216, 224, 227, 229, 234, 236, 242, 249, 265, 268, 286, 287, 298, 300, 302, 308, 309, 328, 358, 361], "ζ = 1/2*": [35, 62, 64, 73, 91, 91, 94, 102, 106, 106, 110, 118, 131, 132, 142, 174, 178, 181, 183, 193, 193, 196, 211, 222, 229, 231, 235, 241, 257, 259, 264, 265, 268, 288, 288, 294, 304, 316, 321, 322, 352, 357], "ζ = 1": [53, 67, 73, 85, 88, 93, 96, 111, 111, 111, 113, 119, 122, 139, 154, 158, 165, 166, 178, 181, 195, 195, 198, 224, 227, 229, 234, 236, 248, 252, 257, 275, 277, 294, 296, 297, 298, 315, 317, 329, 342, 351]}, "(0, 0, ζ)": {"ζ = 0": [0, 0, 0, 60, 64, 84, 91, 93, 100, 108, 108, 111, 121, 122, 122, 167, 168, 196, 198, 200, 201, 202, 216, 224, 227, 229, 234, 236, 242, 249, 265, 268, 286, 287, 298, 300, 302, 308, 309, 328, 358, 361], "ζ = 1/2*": [42, 47, 64, 68, 78, 90, 95, 97, 102, 103, 106, 122, 125, 132, 132, 179, 188, 191, 193, 197, 200, 205, 205, 217, 228, 228, 233, 237, 240, 255, 259, 270, 284, 288, 292, 296, 305, 309, 319, 324, 353, 358], "ζ = 1": [53, 67, 73, 85, 88, 93, 96, 111, 111, 111, 113, 119, 122, 139, 154, 158, 165, 166, 178, 181, 195, 195, 198, 224, 227, 229, 234, 236, 248, 252, 257, 275, 277, 294, 296, 297, 298, 315, 317, 329, 342, 351]}}, "density_of_states": {"bin_width_cm-1": 20, "percent_of_modes": [0, 1, 3, 6, 9, 7, 6, 5, 6, 9, 8, 7, 6, 6, 8, 6, 4, 5, 0]}, "mean_frequency_cm-1": 197, "mean_frequency_by_element_cm-1": {"Zn": 136, "Mn": 180, "In": 119, "S": 236}, "debye_temperature_of_the_mean_frequency_K": 378, "widest_gap_cm-1": 0, "zero_point_energy_meV_per_atom": 36.6, "vibrational_free_energy_meV_per_atom": {"50 K": 36, "100 K": 33, "200 K": 17, "298 K": -10, "600 K": -134, "1000 K": -357}, "vibrational_entropy_J_per_K_mol_atoms": {"50 K": 2.9, "100 K": 9.5, "200 K": 21.7, "298 K": 30.4, "600 K": 47.1, "1000 K": 59.6}, "isochoric_heat_capacity_J_per_K_mol_atoms": {"50 K": 5.8, "100 K": 13.7, "200 K": 20.7, "298 K": 22.9, "600 K": 24.4, "1000 K": 24.7}, "isochoric_specific_heat_at_298_K_J_per_g_K": 0.441, "mean_on_site_force_constant_N_per_m": {"Zn": 84, "Mn": 123, "In": 131, "S": 116}, "rms_displacement_along_one_axis_at_298_K_Å": null, "rms_displacement_along_one_axis_at_0_K_Å": {"Zn": 0.048, "Mn": 0.046, "In": 0.041, "S": 0.052}, "rms_displacement_by_axis_at_298_K_Å": null}, "ground_state": {"method": "r²SCAN", "program": "dft", "energy_above_hull_meV_per_atom": 51, "magnetic_order": "ferromagnetic"}, "notes_on_the_results": {"notes": ["The zone's boundary is listed only where a wave doubles the cell. The softest mode there has 61% of its kinetic energy on In and 25% on S, and moves the atoms mostly along b. In moves furthest.", "The spectrum has no gap wider than 6 cm⁻¹.", "In the interpolation, a few waves near zero frequency give 12% of the atoms' mass-weighted mean square displacement when warm. So the displacements at 298 K are unsettled and may be far off, and those at 0 K and the sums at 50 to 200 K are less sure than the rest.", "The forces are those of its calculated ferromagnetic order at 0 K.", "The dispersion's lines are in the reciprocal axes of the conventional cell, and run from Γ up to the wave that doubles the primitive cell. A point with * is interpolated, which is least sure for the lowest branches, and can make a real mode imaginary. Here the interpolation may well make the lowest modes too soft."]}, "run_times": {"this_property": ["r²SCAN single point, 65 runs (spin-polarised): from 39 s (14 atoms, 192 k-points) to 3.9 min (28 atoms, 96 k-points) on 16 vCPUs (Intel Xeon), summing to 2.2 h.", "phonopy, phonon spectrum and thermal properties from given force constants (14 atoms): 3 s on 4 vCPUs (AMD EPYC).", "phonopy, phonon density of states from given force constants (14 atoms): 2 s on 4 vCPUs (AMD EPYC).", "phonopy, phonon dispersion from given force constants (14 atoms): 2 s on 4 vCPUs (AMD EPYC).", "Together these used 35 vCPU-hours."]}}